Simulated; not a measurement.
{"formula": "AuInSb2", "space_group": "P2/m", "property": "electric field gradients and quadrupole couplings", "method": {"name": "r²SCAN+rVV10", "program": "dft", "known_error": "These runs use's own PAW data, which differ from the ground state's."}, "notes": ["The gradients are for atoms at rest. Vzz is the tensor's principal value of largest size. A coupling is the size of eQVzz/h, for the isotope's tabulated quadrupole moment Q (Stone, IAEA, INDC(NDS)-0833, 2021).", "Spin–orbit coupling is left out, which can move the gradients at and beside Au, In and Sb. In our tests it moved some heavy elements' by next to nothing, and Bi's in Bi₂Se₃ by over half."], "caution": "Some of these results are doubtful; see the notes after them.", "values": {"sites": {"Au": {"Vzz_1e21_V_per_m2": 24.2, "asymmetry": 0.44, "Vzz_axis": "towards a neighbouring In", "isotope": "197Au", "quadrupole_coupling_size_MHz": 320, "highest_NQR_line_MHz": 165}, "In": {"Vzz_1e21_V_per_m2": 2.71, "asymmetry": 0.07, "isotope": "115In", "quadrupole_coupling_size_MHz": 50.6, "highest_NQR_line_MHz": 8.42}, "Sb": {"Vzz_1e21_V_per_m2": 7.5, "asymmetry": 0.9, "isotope": "121Sb", "quadrupole_coupling_size_MHz": 98.4, "highest_NQR_line_MHz": 26.5}}}, "structure": {"cell": {"a": 4.944, "b": 4.186, "c": 5.26, "beta": 107.33}, "sites": [["Au", "1a", 0, 0, 0], ["In", "1g", 0.5, 0, 0.5], ["Sb", "2n", 0.2321, 0.5, 0.7955]], "relaxed_in": "r²SCAN+rVV10", "starting_structure": "a calculated one from the Alexandria database"}, "ground_state": {"method": "r²SCAN+rVV10", "program": "dft", "energy_above_hull_meV_per_atom": 86, "magnetic_order": "none"}, "notes_on_the_results": {"notes": ["By Löwdin's projections in the DFT code, Au's d orbitals hold 9.60 electrons, and dxy + dx²−y² − (dxz + dyz)/2 − dz² is −0.09, with z along the axis of Vzz. These counts move charge from anions to cations, so they compare only between sites with like neighbours, and to about 0.03 electron. A positive imbalance makes Vzz more positive, but uneven p orbitals, which aren't counted, often outweigh it.", "The gradient at Au is less sure than the known error says. Those of linear gold(I) were 11 to 38% too small, and those of square-planar gold(III) up to 1.9 mm/s off, most of all where the measured one is near zero.", "At In and Sb, a coarser mesh of k-points may change the gradient by up to a quarter, or by 0.04 × 10²¹ V/m² where it is small.", "Where the asymmetry is near 1, Vzz's sign and axis say little."]}, "run_times": {"this_property": ["r²SCAN+rVV10 single point with electric field gradients (4 atoms, 9,576 k-points): 1.9 min on 16 vCPUs (Intel Xeon).", "r²SCAN+rVV10 single point with electric field gradients on a coarser k-mesh as a check (4 atoms, 3,640 k-points): 3.8 min on 4 vCPUs (Intel Xeon).", "r²SCAN+rVV10 single point (4 atoms, 2,016 k-points): 20 s on 16 vCPUs (Intel Xeon).", "Together these used 51 vCPU-minutes."]}}